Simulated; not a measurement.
{"formula": "ErRh3B", "space_group": "Pm-3m", "property": "magnetic ground state among collinear orders", "method": {"name": "r²SCAN", "program": "our DFT code", "known_error": "On metals with no moment on V to Ni or in an f shell in our tests, it told rightly whether a magnet has a net moment or is an antiferromagnet in 4 of 7, gave moments to 7 of 18 that have no magnetic order, and made weak magnets' moments several times too large. Its competing phases and elements may have used one too. Put on one zero, their energies agreed within 0.13 meV per atom in nine of ten, but about one magnetic run in fifty ended in another state."}, "notes": ["The moments are spins alone, and a site's is that within a sphere whose radius is about 0.4 of its atom's shortest bond.", "The polarisation is averaged over about 0.1 eV.", "Er is calculated as trivalent, with its 4f electrons held in the core, so their moment and levels are left out. Its PAW file is pslibrary's, regenerated with an added f projector that was set by agreement with VASP."], "caution": "Some of these results are doubtful; see the notes after them.", "structure": {"cell": {"a": 4.152}, "sites": [["Er", "1a", 0, 0, 0], ["Rh", "3c", 0, 0.5, 0.5], ["B", "1b", 0.5, 0.5, 0.5]], "relaxed_in": "r²SCAN", "starting_structure": "a measured one from the Crystallography Open Database"}, "values": {"magnetic_order_without_4f_moments": "ferromagnetic", "kind_of_order_is_decided_in_this_method": false, "net_moment_without_4f_moments_μB_per_formula_unit": 0.48, "magnetisation_without_4f_moments_T": 0.078, "site_moments_without_4f_moments_μB": {"Rh": 0.17}, "spin_polarisation_at_fermi_level_percent_without_4f_moments": 5, "list_of_orders": [{"order": "parallel spins", "energy_meV_per_magnetic_atom": 0}, {"order": "no moments", "energy_meV_per_magnetic_atom": 1.4}]}, "ground_state": {"method": "r²SCAN", "program": "our DFT code", "energy_above_hull_meV_per_atom": 0}, "notes_on_the_results": {"notes": ["By their coarse meshes of k-points, the list's energies can be several meV off.", "The magnetic order is undecided, since the lowest states are too close to rank with confidence. One of them has no moments, and the values are for another. DFT often gives a metal weak moments, outside its 4f shells, that the real one lacks, so this one's may not be real.", "This is the lowest state found from six collinear starts. The list's distances and energies, per Rh, are from rougher runs with fewer k-points, on the structure relaxed from parallel spins. With the full k-points, and relaxed only where that promised a gain, the best other state lies 1.8 meV per Rh higher."]}}